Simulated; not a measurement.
{"formula": "SrBi2Nb2O9", "space_group": "Cmc2_1", "property": "the optical frequencies, with the atoms that move in each", "method": {"name": "lattice dynamics at Γ, starting from the crystal as relaxed in B3LYP", "program": "our DFT code", "run_in": "B3LYP", "as_run": ["Our DFT code calculated the vibrations at Γ by perturbation theory in B3LYP, for the relaxed crystal. The force constants come from a coarser k-mesh than usual, and are corrected by the change that r²SCAN shows between the two."], "in_general": "The harmonic frequencies at the zone centre of the primitive cell are calculated in the ground state's own method and magnetic order, for a metal or an insulator. They leave out the longitudinal shift, anharmonicity and the rest of the zone, so they can't show that a crystal is stable. Against 15 or more crystals' measurements, r²SCAN's and HSE06's highest frequency was typically 2 or 3% off, more if soft. Our DFT code gives the force constants, or VASP the forces on displaced atoms, from which our own scripts take them. The scripts impose the crystal's symmetry and the acoustic sum rule, and find the modes."}, "notes": ["Our DFT code calculated the vibrations at Γ by perturbation theory in B3LYP, for the relaxed crystal. The force constants come from a coarser k-mesh than usual, and are corrected by the change that r²SCAN shows between the two."], "structure": {"cell": {"a": 25.487, "b": 5.632, "c": 5.702}, "sites": [["Sr", "4a", 0, 0.2504, 0], ["Bi", "8b", 0.2001, 0.2167, 0.1073], ["Nb", "8b", 0.0814, 0.2508, 0.4982], ["O", "4a", 0, 0.2983, 0.4546], ["O", "8b", 0.0659, 0.0189, 0.7293], ["O", "8b", 0.0829, 0.4828, 0.1982], ["O", "8b", 0.1531, 0.1833, 0.4564], ["O", "8b", 0.2516, 0.4696, 0.2947]], "relaxed_in": "B3LYP", "starting_structure": "a calculated one from the Materials Project"}, "values": {"lowest_optical_vibration_at_Γ_in_cm⁻¹": 39, "highest_vibration_at_Γ_without_the_longitudinal_shift_in_cm⁻¹": 876}, "notes_on_the_results": {"notes": ["Optical vibrations at Γ in cm⁻¹, each with the element that has the largest share of its kinetic energy: 39 (44% Bi), 44 (68% Bi), 49 (47% Bi), 52 (89% Bi), 75 (56% Bi), 75 (87% Bi), 86 (96% Bi), 87 (95% Bi), 97 (64% O), 101 (50% Bi), 106 (64% O), 108 (48% Bi), 114 (58% Bi), 128 (54% Bi), 133 (89% Sr), 133 (81% Sr), 134 (42% O), 138 (58% Sr), 144 (52% O), 145 (50% O), 147 (74% O), 151 (66% O), 155 (69% Sr), 158 (63% Nb), 166 (45% Sr), 171 (44% Sr), 173 (48% Nb), 200 (50% O), 206 (88% O), 217 (72% O), 222 (79% O), 231 (61% O), 232 (76% O), 234 (63% O), 240 (98% O), 247 (51% O), 263 (81% O), 268 (76% O), 268 (80% O), 272 (50% O), 274 (92% O), 281 (51% O), 288 (89% O), 289 (78% O), 291 (82% O), 300 (56% Nb), 307 (74% O), 308 (93% O), 316 (89% O), 320 (97% O), 340 (79% O), 349 (96% O), 357 (98% O), 365 (55% O), 373 (98% O), 412 (89% O), 419 (99% O), 419 (100% O), 420 (98% O), 429 (94% O), 433 (95% O), 439 (85% O), 443 (99% O), 445 (86% O), 458 (97% O), 487 (98% O), 511 (96% O), 529 (98% O), 551 (99% O), 558 (92% O), 577 (97% O), 602 (96% O), 608 (83% O), 626 (90% O), 627 (87% O), 644 (87% O), 647 (81% O), 738 (97% O), 787 (87% O), 874 (98% O), 876 (98% O). In a polar crystal these are the transverse frequencies.", "Each element's frequency in cm⁻¹, if one of its atoms moved in every primitive cell, all in step, with the other atoms held, as a root mean square over sites and directions: Sr 148, Bi 124, Nb 294 and O 429. The root mean square of all the frequencies at Γ, with the three acoustic ones as zero, is 367 cm⁻¹."]}, "run_times": {"this_calculation": ["Our DFT code, B3LYP DFPT Γ-point phonons with their ground state (28 atoms, 15 k-points): 98 min on 32 vCPUs (Intel Xeon).", "Our DFT code, r²SCAN DFPT Γ-point phonons with their ground state, 2 runs (28 atoms): 58 s (15 k-points) and 63 s (20 k-points) on 16 vCPUs (AMD EPYC).", "Together these used 53 vCPU-hours."]}}